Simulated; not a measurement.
{"material": "amorphous Ge₄₅Sb₁₇Se₂₈Te₁₀", "nominal_atomic_percent": {"Ge": 45.0, "Sb": 17.0, "Se": 28.0, "Te": 10.0}, "how_its_cells_were_made": "A learned potential (a NEP) cooled 6 melts of about 100 atoms (starting temperature 1200 K) at 0.7 K/ps, under 0.3 GPa, and another, PET-MAD, annealed them. VASP, in r²SCAN+rVV10 without spin, then relaxed each glass's atoms and volume at 0 K. The melts were cooled under a load, which was chosen to bring six trial glasses near their measured densities. So fast a quench leaves more disorder than a real glass has, and the composition may really crystallise or unmix.", "cells": 6, "density": {"method": "The volume that VASP's r²SCAN+rVV10 gave after the learned potential's quench.", "known_error": "It was about 4% under the measured density in 32 chalcogenide glasses and films.", "g_per_cm3": 5.25}, "thermal_conductivity": {"method": "Calculated by the harmonic theory of Allen and Feldman, in r²SCAN+rVV10 without spin, by our plane-wave PAW DFT code. That relaxed each cell's atoms again at its volume, to 0.003 eV/Å, and found its force constants by perturbation theory, at 300 eV and Γ. They were interpolated to 4×4×4 wavevectors, with the long-ranged forces of the Born charges. Those forces are left out in cells 1, 2, 4, 5 and 6, and the levels there are smeared by 0.05 eV. A mode's diffusivity sums its couplings to the others by the heat flux, and we gave that sum's delta function a Gaussian's standard deviation of 0.38 to 0.41 meV, which is four spacings of the lower half of the modes. The modes have Bose–Einstein statistics, and the structure is frozen at every temperature. Anharmonicity, the long free paths of sound waves, any electrons' heat and a film's interfaces are left out.", "known_error": "It usually reads low, and it failed its check on changes. For about 35 chalcogenide glasses and films at room temperature, it gave a median of about 0.75 of the measured value, and 0.6 to 1.15 for eight in ten. Most bulk selenides read about 0.7, as did Ge₂Sb₂Te₅, the best-measured film, while one laboratory's films and two Te-rich glasses mostly read high. It followed the changes among bulk Ge–Ga–Se glasses, but among like tellurides it did worse than assuming none. Other temperatures are unchecked, and many such glasses soften or crystallise below 600 K.", "numerical_tests": "In tests on about ten chalcogenide cells, another k-point moved the value at 300 K by up to 4%, and the recommended 500 eV by about 1% at most. Leaving out the Born charges' forces lowered it by 2 to 6%. VASP's force constants, with our own sum, gave 7% more in one cell. Twice the atoms moved GeSe₂'s by −1 ± 3%.", "cautions": ["Some of these results are doubtful; see the notes after them."], "at_300_k_w_per_m_k": 0.181, "its_standard_error_over_the_cells": 0.005, "by_cell_at_300_k_w_per_m_k": {"1": 0.2, "2": 0.188, "3": 0.174, "4": 0.179, "5": 0.182, "6": 0.165}, "thermal_diffusivity_at_300_k_mm2_per_s": 0.128, "by_temperature_w_per_m_k": {"100 K": 0.164, "150 K": 0.174, "200 K": 0.178, "250 K": 0.18, "300 K": 0.181, "400 K": 0.182, "500 K": 0.183, "600 K": 0.183}, "notes_on_the_results": {"cautions": ["In cell 2, some interpolated modes away from Γ are imaginary, and are left out.", "In cell 2, halving or doubling the Gaussian changes the value at 300 K by 27%.", "In cell 2, halving or doubling the Gaussian changes the value at 100 K by 30%.", "Cell 2: Its response to a field was very uneven, or off by over 10% by the program's estimate, so it was run again without the field."]}}, "minimum_thermal_conductivity": {"method": "Cahill and Pohl's formula, for comparison, with the speeds of sound from Voigt's averages of VASP's r²SCAN+rVV10 elastic constants. For those a learned potential proposed how the ions follow a strain.", "known_error": "It reads high. For about 35 chalcogenides, the value at 300 K was a median 1.3 times the measured one, and 1.1 to 2.1 for eight in ten. Such cells' Young's moduli average about 14% under the measured ones, so the speeds are probably a little low.", "longitudinal_and_transverse_speeds_km_per_s": [2.88, 1.62], "at_300_k_w_per_m_k": 0.36, "at_high_temperature_w_per_m_k": 0.37}, "thermodynamics": {"method": "Our harmonic sums over the same r²SCAN+rVV10 modes of our DFT code, at constant volume.", "known_error": "They weren't checked against measurements. They leave out anharmonicity, expansion, the glass transition and the configurational entropy.", "heat_capacity_j_per_g_k": {"100 K": 0.205, "150 K": 0.24, "200 K": 0.257, "250 K": 0.265, "300 K": 0.27, "400 K": 0.276, "500 K": 0.278, "600 K": 0.279}, "vibrational_entropy_at_300_k_j_per_k_and_mole_of_atoms": 41.5, "zero_point_energy_mev_per_atom": 24.8}, "vibrations": {"method": "Our sums over the same harmonic r²SCAN+rVV10 modes and Allen–Feldman diffusivities of our DFT code, with the cells pooled. A participation ratio is 1 where all atoms share a mode's energy equally.", "known_error": "They weren't checked against measurements. In four cells of various glasses, VASP's wavenumbers agreed within about 5 cm⁻¹ (root mean square). So small a cell describes the lowest band poorly, and overstates a localised mode's participation ratio.", "columns": ["per cent of the modes", "their mean diffusivity in mm²/s", "per cent of the conductivity at 300 K", "their mean participation ratio at Γ", "per cent of the infrared intensity at Γ, by the Born charges of cell 3"], "by_wavenumber_per_cm": {"0 to 20": [1.3, 0.808, 8.4, 0.21, 0.1], "20 to 40": [7.0, 0.334, 19.1, 0.42, 1.5], "40 to 60": [11.4, 0.243, 22.7, 0.46, 2.9], "60 to 80": [12.9, 0.188, 19.7, 0.49, 4.6], "80 to 100": [10.9, 0.136, 12.1, 0.44, 5.6], "100 to 120": [6.9, 0.09, 5.0, 0.33, 7.5], "120 to 140": [5.7, 0.068, 3.1, 0.28, 10.4], "140 to 160": [6.4, 0.054, 2.7, 0.24, 11.1], "160 to 180": [6.5, 0.044, 2.2, 0.22, 9.0], "180 to 200": [6.5, 0.034, 1.7, 0.18, 11.4], "200 to 220": [7.0, 0.028, 1.5, 0.16, 9.6], "220 to 240": [6.5, 0.02, 1.0, 0.13, 7.5], "240 to 260": [5.3, 0.016, 0.6, 0.11, 10.4], "260 to 280": [3.9, 0.01, 0.3, 0.08, 4.7], "280 to 300": [1.5, 0.004, 0.0, 0.06, 3.7], "300 to 320": [0.2, 0.003, 0.0, 0.05, 0.0]}}, "run_times": ["r²SCAN+rVV10 relaxation, perturbation theory and Allen–Feldman sums in our DFT code, 5 runs (97 to 103 atoms): 821 to 1,029 s each on 16 vCPUs (AMD EPYC).", "r²SCAN+rVV10 relaxation, perturbation theory with a field and Allen–Feldman sums in our DFT code, 2 runs (97 to 103 atoms): 921 to 1,076 s each on 16 vCPUs (AMD EPYC)."]}